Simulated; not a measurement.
{"formula": "Mn3GeS7", "space_group": "P1", "property": "effective masses", "method": {"name": "r²SCAN+rVV10 without spin–orbit coupling or phonons, as the bare bands' conductivity masses, averaged over each edge's carriers at 300 K", "program": "The DFT code and BoltzTraP2 26.3.1", "known_error": "We have no test on magnets, whose masses depend strongly on the functional."}, "notes": ["A carrier's mass is the harmonic mean over directions.", "The distance to the next band is the least at one k-point, among the states within 0.1 eV of the edge.", "The moments are held in their order, which a real crystal may have lost at 300 K. Another order, even of nearly the same energy, can halve or double a heavy mass.", "The remaining notes are on the crystal's structure and ground state.", "Without a U, the gap in r²SCAN+rVV10 of a compound with moments on an open d shell can be several times too narrow.", "r²SCAN+rVV10 can choose the wrong magnetic order, or give one to a crystal that really has none."], "caution": "Some of these results are doubtful; see the notes after them.", "structure": {"cell": {"a": 5.893, "b": 6.864, "c": 6.509, "alpha": 106.5, "beta": 114.46, "gamma": 91.04}, "sites": [["Mn", "1a", 0, 0, 0], ["Mn", "1a", 0.0326, 0.5088, 0.0072], ["Mn", "1a", 0.5422, 0.7339, 0.9796], ["Ge", "1a", 0.5296, 0.2664, 0.9538], ["S", "1a", 0.0935, 0.1922, 0.7883], ["S", "1a", 0.1045, 0.7062, 0.7965], ["S", "1a", 0.4721, 0.5678, 0.2245], ["S", "1a", 0.5545, 0.9328, 0.7528], ["S", "1a", 0.6017, 0.4218, 0.7224], ["S", "1a", 0.978, 0.8195, 0.2439], ["S", "1a", 0.9555, 0.316, 0.2356]], "relaxed_in": "r²SCAN+rVV10", "starting_structure": "a calculated one from the Alexandria database"}, "values": {"electron_mass_mₑ": 0.86, "electron_masses_by_direction_mₑ": {"at 6° from b": 0.42, "at 11° from c": 0.93, "normal to the bc plane": 30}, "electron_mass_within_layers_mₑ": 0.77, "electron_density_of_states_mass_mₑ": 2.1, "effective_density_of_conduction_states_at_300_K_per_cm3": 7.8e+19, "distance_to_the_next_conduction_band_of_its_spin_eV": 0.02, "hole_mass_mₑ": 1.9, "hole_masses_by_direction_mₑ": {"at 16° from [1−10]": 0.83, "at 9° from [110]": 3.3, "at 5° from the normal to the ab plane": 17}, "hole_mass_within_layers_mₑ": 1.3, "hole_density_of_states_mass_mₑ": 3.6, "effective_density_of_valence_states_at_300_K_per_cm3": 1.7e+20, "distance_to_the_next_valence_band_of_its_spin_eV": 0.12}, "ground_state": {"method": "r²SCAN+rVV10", "program": "dft", "energy_above_hull_meV_per_atom": 109, "magnetic_order": "antiferromagnetic"}, "notes_on_the_results": {"notes": ["The gap of these bands, 0.49 eV, is well under HSE06's, 0.95, but HSE06 can overstate the gaps of such compounds, so either may be the nearer.", "The real crystal may be a metal, without these band edges.", "The magnetic cell is twice as large as the crystal's primitive cell. That folds the bands, so the next band can be the same one, brought from another wavevector."]}, "run_times": {"this_property": ["r²SCAN+rVV10 single point with band energies, 6 runs (22 atoms, 96 k-points, spin-polarised): from 27 s (bands at 1 k-point) to 4.5 min (bands at 320 k-points) on 16 vCPUs (AMD EPYC), summing to 12 min.", "BoltzTraP2, band interpolation and Boltzmann transport (22 atoms, 8 bands, 573 irreducible k-points): 7 s on 4 vCPUs (AMD EPYC).", "Together these used 3.1 vCPU-hours."]}}